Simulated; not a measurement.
{"formula": "CuPd2F11", "space_group": "Ibam", "property": "magnetic ground state among collinear orders", "method": {"name": "r²SCAN+rVV10", "program": "dft", "known_error": "On oxides and halides that come out as metals without a U in our tests, it told rightly whether a magnet has a net moment or is an antiferromagnet in 25 of 44, and gave moments to 32 of 38 that have no magnetic order. Its competing phases and elements may have used any of our builds. Put on one zero, their energies agreed within 0.13 meV per atom in nine of ten, but about one magnetic run in fifty ended in another state."}, "notes": ["The moments are spins alone, and a site's is that within a sphere whose radius is about 0.4 of its atom's shortest bond.", "A label such as F3 counts that element's sites, in the structure's order.", "The polarisation is averaged over about 0.1 eV.", "Without a U, r²SCAN+rVV10 can turn an insulating oxide or halide with moments into a metal.", "r²SCAN+rVV10 can give a metal moments that are too large, or that the real one lacks, and can choose the wrong order."], "caution": "Some of these results are doubtful; see the notes after them.", "structure": {"cell": {"a": 7.634, "b": 10.672, "c": 10.271}, "sites": [["Cu", "4a", 0, 0, 0.25], ["Pd", "8j", 0.2276, 0.4104, 0], ["F", "4d", 0.5, 0, 0], ["F", "8j", 0.0614, 0.8274, 0], ["F", "16k", 0.1459, 0.3102, 0.1335], ["F", "16k", 0.178, 0.0261, 0.1309]], "relaxed_in": "r²SCAN+rVV10", "starting_structure": "a calculated one from the Alexandria database"}, "values": {"magnetic_order": "ferrimagnetic", "kind_of_order_is_decided_in_this_method": true, "net_moment_μB_per_formula_unit": 0.0, "site_moments_μB": {"Cu": 0.57, "Pd": -0.13, "F3": -0.06}, "spin_polarisation_at_fermi_level_percent": 98, "whole_band_gap_of_the_insulating_spin_eV": 1.42, "list_of_orders": [{"order": "parallel spins on Cu", "energy_meV_per_magnetic_atom": 0}, {"order": "spins opposed in none of the Cu–Cu pairs at 5.14 Å and half at 6.56 Å", "energy_meV_per_magnetic_atom": 7.7}, {"order": "spins opposed in none of the Cu–Cu pairs at 5.14 Å and all at 6.56 Å", "energy_meV_per_magnetic_atom": 7.9}, {"order": "spins opposed in half of the Cu–Cu pairs at 5.14 Å and none at 6.56 Å", "energy_meV_per_magnetic_atom": 12.5}, {"order": "spins opposed in all of the Cu–Cu pairs at 5.14 Å and all at 6.56 Å", "energy_meV_per_magnetic_atom": 18.0}]}, "ground_state": {"method": "r²SCAN+rVV10", "program": "dft", "energy_above_hull_meV_per_atom": 137}, "notes_on_the_results": {"notes": ["By their coarse meshes of k-points, the list's energies can be several meV off.", "In a separate calculation of its elastic constants at 0 K, a strain lowered the structure's energy, so it came out mechanically unstable. These values are for it undistorted.", "The sites' moments are cancelled by an opposed spin that is spread over the other atoms and between them.", "This is the lowest state found from 12 collinear starts. The list's distances and energies, per Cu, are from rougher runs with fewer k-points, on the structure relaxed from parallel spins. With the two compared states relaxed and with the full k-points, the best other state whose large spins aren't parallel lies 6.7 meV per Cu higher. The list leaves out further states, from +19.7 up.", "The ground state's Fermi level lies about 0.1 eV below a gap of about 1.2 eV, with 2 holes between them for every 28 atoms. It is a half-metal, with its gap in the spin of the negative moments."]}}